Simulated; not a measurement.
{"formula": "MgIrGe2", "space_group": "Cmcm", "property": "relaxed structure and formation energy", "method": {"name": "r²SCAN", "program": "dft", "known_error": "On alloys and other crystals with few anions or none in our tests, it missed measured formation enthalpies by 0.05 eV per atom and volumes by 1.5% on average. Its competing phases and elements may have used any of our builds. Put on one zero, their energies agreed within 0.13 meV per atom in nine of ten, but about one magnetic run in fifty ended in another state."}, "notes": ["A learned potential took the relaxation's first steps, and DFT finished it. No distortion of lower symmetry was looked for, except any that an order of spins or orbitals brings, so the crystal may be unstable against one.", "The values with spin–orbit coupling rest on a further run, with no atom moved. All the others leave it out.", "The hull is built from a list of measured and predicted phases of these elements, in the same method. Most of those were relaxed by a learned potential and then loosely by DFT, which in a few left the potential's cell as it was.", "In our tests the cohesive energies of 22 transition metals missed by 0.4 eV per atom on average, and a compound carries its elements' errors in proportion.", "The states at the Fermi level are averaged over about 0.1 eV.", "The formation energy is relative to hcp Mg, fcc Ir and diamond Ge.", "Our list of phases has no other structure of this formula, so none was compared."], "values": {"formation_energy_eV_per_atom": -0.387, "energy_above_hull_meV_per_atom": 11, "cohesive_energy_eV_per_atom": 4.54, "band_gap_eV": 0.0, "states_at_fermi_level_per_eV_per_atom": 0.25, "unenhanced_sommerfeld_coefficient_mJ_per_K2_per_mol_of_atoms": 0.59, "density_g_per_cm3": 9.02, "volume_Å3_per_atom": 16.64, "magnetic_order": "none", "formation_energy_with_spin_orbit_eV_per_atom": -0.379, "band_gap_with_spin_orbit_eV": 0.0, "states_at_fermi_level_with_spin_orbit_per_eV_per_atom": 0.26, "dimensions_of_bonding": 3, "is_polar": false, "nearest_neighbours_Å": {"Ir–Ge": 2.56, "Mg–Ir": 2.65}, "neighbours": {"Mg": "3 Ir (1 at 2.65 and 2 at 2.76 Å) and 10 Ge (4 at 2.97, 2 at 3.09 and 4 at 3.16 Å)", "Ir": "6 Ge (4 at 2.56 and 2 at 2.57 Å) and 3 Mg (1 at 2.65 and 2 at 2.76 Å)", "Ge": "3 Ir (2 at 2.56 and 1 at 2.57 Å), 3 Ge (1 at 2.66 and 2 at 2.87 Å) and 5 Mg (2 at 2.97, 1 at 3.09 and 2 at 3.16 Å) [1 more Ge at 3.12 Å]"}, "shortest_distances_of_other_pairs_Å": {"Mg–Mg": 3.84, "Ir–Ir": 3.84}, "lowest_mixture_of_other_formulas": [{"formula": "MgIrGe", "space_group": "Pnma", "share_of_atoms": 0.75, "formation_energy_eV_per_atom": -0.531, "structure_is_from": "OQMD"}, {"formula": "Ge", "share_of_atoms": 0.25}], "energy_above_that_mixture_meV_per_atom": 11}, "structure": {"cell": {"a": 3.837, "b": 9.271, "c": 7.485}, "sites": [["Mg", "4c", 0, 0.0724, 0.25], ["Ir", "4c", 0, 0.787, 0.25], ["Ge", "8f", 0, 0.3603, 0.0415]], "relaxed_in": "r²SCAN", "before_relaxation": {"source": "a calculated one from the Alexandria database", "space_group": "Cmcm", "cell": {"a": 3.924, "b": 9.315, "c": 7.501}, "sites": [["Mg", "4c", 0, 0.0744, 0.25], ["Ir", "4c", 0, 0.7881, 0.25], ["Ge", "8f", 0, 0.36, 0.0434]]}}, "notes_on_the_results": {"notes": ["The relaxed crystal is itself among the listed phases, one from Alexandria.", "No moments survive from a start with parallel spins."]}, "run_times": {"relaxation_and_ground_state": ["The learned potential PET-MAD, first guess at the structure, which DFT may not use (8 atoms): 13 s on 4 vCPUs (AMD EPYC).", "r²SCAN single point, 4 runs (8 atoms): from 9 s (81 k-points, spin-polarised) to 20 s (800 k-points) on 4 vCPUs (AMD EPYC), summing to 53 s.", "r²SCAN relaxation, 2 runs (8 atoms): 10 s (288 k-points, 6 steps) and 13 s (800 k-points, 4 steps) on 16 vCPUs (AMD EPYC).", "r²SCAN single point with band energies (8 atoms, 400 k-points, bands at 292 k-points): 10 s on 16 vCPUs (AMD EPYC).", "r²SCAN single point with density of states (8 atoms, 144 k-points, 1,152-point k-mesh for the density of states): 19 s on 4 vCPUs (AMD EPYC).", "r²SCAN+SOC single point with density of states (8 atoms, 144 k-points, 1,152-point k-mesh for the density of states): 20 s on 16 vCPUs (AMD EPYC).", "Together these used 20 vCPU-minutes."]}}